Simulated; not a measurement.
{"formula": "Ca8Ir2Zn", "space_group": "Cm", "property": "orbital make-up of the electronic states", "method": {"name": "r²SCAN, with Löwdin's projections of the states", "program": "our DFT code", "known_error": "In our tests on 61 crystals, our DFT code and VASP agreed within 0.05 eV on a centre and 1 point on a share nine times in ten, but another choice of orbitals often changes a share by 10 to 60% of itself, and typically moves a centre by 0.1 eV, or by 0.3 for an early metal's d and 0.7 for a metal's p."}, "notes": ["Our DFT code projects the states on free atoms' orbitals, made orthogonal by Löwdin's method, and our own script averages over energy, so counts and shares are approximate.", "A shell's centre is the mean energy of the middle 80% of its filled states, over all its element's atoms, and its marks are the means around their 10% and 90% points. Its count includes its share of the bonds, so a formally empty shell has one too.", "In our tests against measurement (in arXiv:1505.05245 and arXiv:2007.11150), r²SCAN put the d states of Zn and Cd 1.6 to 3.2 eV too high.", "Energies are from the Fermi level, and states are counted down to −12 eV, or −17 for Zn 3d. A shell may have gaps between its marks, so its centre is a mean and needn't be a level. Weight in a distant band can pull a mark far out, and the centre too.", "Densities of states are of both spins, and are converged to about 5%, except beside narrow peaks and in dips. Those at the Fermi level are averaged over about 0.1 eV, so beside a steep edge they take in its tail.", "The empty d shell of Ca is projected on for the shares, and not for the counts.", "The d shell of Ca is wide enough to take in part of the neighbours' states, so its weight at the Fermi level can be too high.", "These states are calculated without spin–orbit coupling, which would split Ir 5d."], "caution": "Some of these results are doubtful; see the notes after them.", "values": {"filled_shells": {"Ir 5d": {"electrons_per_atom": 8.9, "centre_eV": -2.01, "lower_mark_eV": -2.3, "upper_mark_eV": -1.6}, "Zn 3d": {"electrons_per_atom": 10.0, "centre_eV": -7.18, "lower_mark_eV": -7.2, "upper_mark_eV": -7.1}}, "states_at_the_fermi_level_per_eV_per_atom": 0.57, "mean_states_per_eV_per_atom_in_ranges_from_the_fermi_level": {"−1.5 to 0 eV": 0.51, "−0.3 to 0 eV": 0.53, "0 to 0.3 eV": 0.71, "0 to 1.5 eV": 0.8}, "shares_at_the_fermi_level_percent": {"Ca 3d": 54, "Ir 5d": 6, "the rest": 40}, "states_at_the_fermi_level_per_eV_per_atom_of_its_element": {"Ca 3d": 0.42, "Ir 5d": 0.18, "Zn 3d": 0.004}}, "structure": {"cell": {"a": 8.939, "b": 13.085, "c": 5.783, "beta": 103.7}, "sites": [["Ca", "2a", 0, 0, 0], ["Ca", "2a", 0.2397, 0, 0.5796], ["Ca", "4b", 0.1166, 0.2578, 0.7851], ["Ca", "4b", 0.3144, 0.3639, 0.3689], ["Ca", "4b", 0.4199, 0.1368, 0.1989], ["Ir", "4b", 0.1179, 0.1849, 0.2872], ["Zn", "2a", 0.6176, 0, 0.8753]], "relaxed_in": "r²SCAN", "starting_structure": "a calculated one from the Alexandria database"}, "ground_state": {"method": "r²SCAN", "program": "our DFT code", "energy_above_hull_meV_per_atom": 59, "magnetic_order": "none"}, "notes_on_the_results": {"notes": ["Within 1.5 eV of the Fermi level the density of states, per eV and atom and averaged over about 0.1 eV, is highest (1.16) at +1.30 eV. Within 1.5 eV of the Fermi level it is lowest (0.32) at −0.85 eV.", "The rest of the states lies in shells that aren't named, such as most elements' outer s, or in no orbital, as between the atoms. At the Fermi level it is so large that the named shells are a poor description. Most metals' empty p shells aren't projected on, so their neighbours' counts and shares take in part of that weight."]}, "run_times": {"this_property": ["Our DFT code, r²SCAN single point with density of states, 2 runs (11 atoms, 175 k-points, 972-point k-mesh for the density of states): 83 to 89 s each on 16 vCPUs (AMD EPYC).", "Of these, the runs added for the analysis of the shells (methods run: r²SCAN) used 22 vCPU-minutes.", "Of these, the runs added for the analysis of the Fermi level (methods run: r²SCAN) used 24 vCPU-minutes.", "A calculation may also rest on runs that weren't added for it."]}}